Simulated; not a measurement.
{"formula": "KAgY2Br8", "space_group": "P2/m", "property": "band gap", "method": {"name": "HSE06, without phonons or spin–orbit coupling, but for the values that name the coupling", "program": "dft", "known_error": "In our tests on 80 compounds of Cu or Ag, HSE06 missed the measured gap by 0.35 eV on average, and was usually too narrow."}, "notes": ["Coordinates of k are in the reciprocal axes of the conventional cell."], "structure": {"cell": {"a": 6.638, "b": 8.475, "c": 6.983, "beta": 93.42}, "sites": [["K", "1a", 0, 0, 0], ["Ag", "1b", 0, 0.5, 0], ["Y", "2l", 0.5, 0.2573, 0.5], ["Br", "2m", 0.2687, 0, 0.6312], ["Br", "2n", 0.2578, 0.5, 0.6449], ["Br", "4o", 0.2661, 0.2736, 0.1635]], "relaxed_in": "r²SCAN+rVV10", "starting_structure": "a calculated one from the Alexandria database"}, "values": {"band_gap_eV": 3.79, "gap_type": "indirect", "valence_top_at": "zone-boundary point k = (0, 0.5, 0)", "conduction_bottom_at": "Γ", "least_direct_gap_eV": 3.83, "least_direct_gap_at": "Γ", "band_gap_with_spin_orbit_eV": 3.77}, "ground_state": {"method": "r²SCAN+rVV10", "program": "dft", "energy_above_hull_meV_per_atom": 56, "band_gap_eV": 2.9, "magnetic_order": "none"}, "notes_on_the_results": {"notes": ["The gap with spin–orbit coupling is HSE06's, less the 0.02 eV that the coupling takes from the gap in r²SCAN on this structure."]}, "run_times": {"this_property": ["HSE06 single point with band energies (12 atoms, 36 k-points, bands at 7 k-points): 22 s on 16 vCPUs (Intel Xeon).", "r²SCAN single point, 2 runs (12 atoms): 8 s (36 k-points) and 38 s (96 k-points) on 4 vCPUs (Intel Xeon).", "r²SCAN single point with band energies (12 atoms, 36 k-points, bands at 75 k-points): 11 s on 16 vCPUs (Intel Xeon).", "r²SCAN single point with band energies (12 atoms, 36 k-points, bands at 29 k-points): 12 s on 4 vCPUs (Intel Xeon).", "r²SCAN+SOC single point with band energies (12 atoms, 36 k-points, with a search for the band edges over many further k-points): 22 s on 16 vCPUs (Intel Xeon).", "Together these used 19 vCPU-minutes.", "Of these, the runs added for a study of the band edges with spin–orbit coupling (methods run: r²SCAN, r²SCAN+SOC) used 13 vCPU-minutes.", "A calculation may also rest on runs that weren't added for it."]}}